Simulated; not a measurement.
{"property": "migration barrier of a dopant or an impurity", "host": "CaF2", "host_structure": "fluorite-type", "guest": "Br", "defect": "interstitial Br", "charge": 1, "unpaired_electrons": 0, "choice_of_charge": "A rough first look in r²SCAN tried the charges +1 and −1. This one was taken as the lowest of those over part of the gap. It needn't be the stable one at a given Fermi level.", "definition": "The highest point of the lowest path that was found on which the guest can travel without end in at least one direction, counted from the defect's lowest form (a form is a relaxed local minimum), at a fixed charge and spin. As for diffusion in equilibrium, the path needn't pass through that form, though a guest that starts there has to get out of it first. The guest may take a host atom's site while that atom stays beside it (within 3.3 Å for the lowest form, unless the path has a lower one, and about 4.7 Å on the way, or 0.3 Å more in the larger cell). It leaves out the energy to form the defect, and any trapping at others.", "method": "Plane-wave PAW DFT in our DFT code, on the host's r²SCAN lattice, with the supercell fixed and all atoms free. Forms were relaxed from many starts and joined by climbing-image elastic bands, in r²SCAN at 420 eV, in 81 sites with one mean-value k-point. The search then went on from its low forms and hops in 324 sites with the Γ point. In all it took 80 relaxations and 61 bands in r²SCAN. r²SCAN's barrier is from single points on the deciding structures, at 520 eV with one mean-value k-point. HSE06's adds to each of those the change from r²SCAN to HSE06 in the 81-site cell, where both relaxed the forms and the bands. HSE06 had no search of its own. The barrier has no spin polarisation. Single points at 420 eV, with the searches' k-points, then tested the lowest form and the highest saddle against r²SCAN's triplet and, if that lay under 2.5 eV above, against a start with opposite spins. Warnings about magnetism can come from those. A charged cell has a uniform background, and no correction, which would nearly cancel in a barrier. There is no zero-point, thermal, spin–orbit or added dispersion term.", "known_errors": "Against measured barriers of interstitials, r²SCAN missed 13 in covalent semiconductors, mostly silicon, by 0.11 eV on average (at worst 0.75 too low); 5 of H, Li and He in TiO₂, SnO₂ and In₂O₃ by 0.42 eV on average (at worst 1.15 too low); and 10 loosely measured ones, most in nitrides, by 0.43 eV on average (at worst 1.15 too low). HSE06 did about as well. None was of a halogen or in HfO₂, ZrO₂ or Al₂O₃, and a measured barrier can include trapping or be along a harder direction. The search can miss a lower form or path. A second one, with other random starts and twice the effort, moved 3 of 97 barriers by over 0.1 eV. VASP, on the same structures, came within 0.02 eV of 18 r²SCAN barriers of closed-shell defects in hosts with a gap, on average, and 0.11 at worst.", "migration_barrier_eV": {"r2SCAN": 1.1, "HSE06": 1.17}, "r2SCAN_barrier_is_for_travel": "in all three dimensions", "directions": {"about": "These are r²SCAN's as relaxed, and those by extent count from form A. Directions and planes are in the conventional cell, and stand for their equivalents, which together may span more dimensions than one path does. All but the lowest had a lighter search, and so are upper bounds.", "r2SCAN_barriers_by_extent_of_travel_eV": {"in all three dimensions": 1.1}}, "path": {"about": "Structures and energies here are r²SCAN's as relaxed, before the final single points, and energies count from form A. A letter stands for all of a form's copies by symmetry, and a hop may be taken either way. Up to five of the lowest forms are listed, with those on the path. Other atoms than those named may lie well off their sites.", "forms": {"A": {"r2SCAN_energy_eV": 0.0, "is": "Br between the sites. Nearest to the guest are 2 F at 1.90 Å."}, "B": {"r2SCAN_energy_eV": 0.87, "is": "Br between the sites. Nearest to the guest are 2 F at 1.98 to 1.99 Å."}, "C": {"r2SCAN_energy_eV": 0.96, "is": "Br between the sites. Nearest to the guest are 2 F at 1.92 to 2.01 Å."}, "D": {"r2SCAN_energy_eV": 1.57, "is": "Br 0.3 Å from a site of Ca, with a displaced Ca atom 2.8 Å from it. Nearest to the guest are 2 F at 1.94 to 2.10 Å."}}, "hops": [{"hop": 1, "between": ["A", "A"], "largest_moves": "Br by 1.9 Å", "r2SCAN_energies_along_it_eV": [0.0, 0.11, 0.46, 0.88, 1.1, 0.95, 0.67, 0.4, 0.06, 0.0], "is_the_highest": true}], "a_sequence_of_hops_that_repeats": [1], "at_the_highest_saddle": "Nearest to the guest are 1 F at 1.79 Å."}, "r2SCAN_as_relaxed_by_sites_in_the_supercell_eV": {"81": 0.93, "324": 1.1, "81, for the larger cell's form and saddle": 0.93}, "structures": {"about": "The cells are the host's r²SCAN ones. The atoms are those within 4.5 Å of the guest, in Å from it, as r²SCAN relaxed them. The saddle needn't lie beside the lowest form.", "space_group": "Fm-3m (225)", "conventional_cell_ang": [[5.439, 0.0, 0.0], [0.0, 5.439, 0.0], [0.0, 0.0, 5.439]], "supercell_ang": [[0.0, 0.0, 16.316], [16.316, 0.0, 0.0], [0.0, 16.316, 0.0]], "lowest_form": ["Br 0.00 0.00 0.00", "F 0.11 1.90 0.11", "F -0.11 -1.90 -0.11", "Ca -1.85 0.00 -1.85", "Ca 1.86 -0.01 1.85", "F -2.68 1.41 -0.17", "F 0.17 -1.41 2.68", "F -0.17 1.41 -2.68", "F 2.68 -1.41 0.17", "F 0.18 1.34 2.74", "F -2.74 -1.35 -0.18", "F 2.74 1.34 0.18", "F -0.18 -1.35 -2.74", "Ca -1.44 2.88 1.41", "Ca -1.41 -2.88 1.44", "Ca 1.41 2.88 -1.44", "Ca 1.44 -2.88 -1.41", "F -2.64 -1.37 2.64", "F -2.64 1.37 2.64", "F 2.64 -1.37 -2.64", "F 2.64 1.37 -2.64", "Ca -1.29 0.00 4.04", "Ca -4.04 0.00 1.29", "Ca 4.04 0.00 -1.30", "Ca 1.30 0.00 -4.04", "F -0.02 4.24 -0.02", "F 0.02 -4.24 0.02", "F 2.96 1.46 2.96", "F -2.96 -1.47 -2.96", "F -2.96 1.47 -2.96", "F 2.96 -1.47 2.96"], "highest_saddle": ["Br 0.00 0.00 0.00", "F 1.11 -0.90 -1.08", "F -0.41 -2.64 -0.05", "F -2.65 0.38 0.19", "Ca -1.82 -1.32 -1.47", "Ca 1.59 -1.14 1.87", "F -0.12 0.41 2.70", "F -0.16 0.48 -2.69", "F 2.71 0.36 0.33", "Ca 1.38 1.97 -1.42", "F -0.15 2.93 0.16", "Ca -1.66 1.93 1.69", "F 2.57 -2.44 0.32", "F -0.27 -2.38 -2.73", "F -0.03 -2.37 2.83", "F 2.65 0.47 -2.58", "F -3.03 -2.38 0.08", "F -2.93 0.27 -2.60", "F 2.61 3.10 0.10", "F 2.68 0.36 3.04", "F -2.86 0.41 2.89", "F -0.10 3.17 -2.60", "Ca 1.19 -3.76 -1.20", "Ca 3.94 -0.99 -1.17", "Ca 1.19 -0.98 -3.94", "F -2.89 3.11 0.19", "F -0.17 3.12 2.91", "F 2.54 -2.34 -2.52", "Ca -1.52 -3.80 1.50"]}, "warnings_in_any_run_including_those_set_aside": {"cutoff_below_recommended": "The cutoff of 420 eV is below the recommended 500 eV.", "neb_end_point": "The last end point is at least 0.767 eV higher than another geometry on the same side of the energy maximum, so the barrier from this end point is underestimated.", "lost_moment": "An atom or the cell lost its initial magnetic moment."}, "run_times": ["a first look at one charge, with several r²SCAN relaxations side by side, in our DFT code (82 atoms): 101 s on 16 vCPUs (AMD EPYC).", "a stretch of the search, which is many r²SCAN relaxations and elastic bands, in our DFT code, 3 runs (82 to 325 atoms): 3,388 to 6,065 s each on 16 vCPUs (AMD EPYC).", "r²SCAN single point, in our DFT code, 2 runs (82 atoms): 20 to 50 s each on 16 vCPUs (AMD EPYC).", "r²SCAN single point, at the higher cutoff and on the finer mesh, in our DFT code, 5 runs (325 atoms): 171 to 247 s each on 16 vCPUs (AMD EPYC).", "relaxations in r²SCAN and then in HSE06, in our DFT code (82 atoms): 91 s on 16 vCPUs (AMD EPYC).", "elastic bands in r²SCAN and then in HSE06, with their ends' relaxations, in our DFT code, 4 runs (82 atoms): 288 to 497 s each on 16 vCPUs (AMD EPYC).", "HSE06 single point, in our DFT code (82 atoms): 64 s on 16 vCPUs (AMD EPYC).", "r²SCAN single points that test a closed shell against spin-polarised states, in our DFT code (325 atoms): 664 s on 16 vCPUs (AMD EPYC).", "r²SCAN and HSE06 single points that test a closed shell against spin-polarised states, in our DFT code, 2 runs (82 atoms): 183 to 213 s each on 16 vCPUs (AMD EPYC)."]}